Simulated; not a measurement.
{"formula": "MgSiO3", "space_group": "C2/c", "property": "point defect", "of": {"defect": "Cl on O's site", "site": ["O", "8f", 0.1211, 0.2656, 0.1322]}, "method": {"name": "HSE06 supercell at one k-point, with the atoms held where r²SCAN left them after a search in PBEsol, and corrected for its size", "program": "VASP 6.6.1, with our DFT code for the band gap and the permittivities, and pydefect 0.10.1 for the correction", "known_error": "Twenty donors' levels were 0.13 eV from measured ones on average, but the eight deeper than 0.1 eV were 0.3 off and the worst 1.2."}, "notes": ["Charges from +1 to −1 were calculated, in a supercell of 80 atoms whose images lie 9.6 Å apart. There, at one mean-value k-point, away from Γ, VASP relaxed twelve defect structures with PBEsol, and then, with r²SCAN, the best at each charge that the defect held. A relaxation stops, often at its first step in the second functional, once it is predicted to gain under 4 meV more in the first or 8 meV in the second, and that gain is counted. One that runs out of steps may have up to 50 meV left. The size correction (after Kumagai and Oba) uses a static permittivity of 6.1 to 8.3 by axis. Of three sites it is on the one that is lowest at a charge of +1, by 0.57 and 0.79 eV in PBEsol. Its other charges were started only there, and on another site its levels may differ.", "Only the nearest neighbours are listed, so longer bonds may be left out.", "The remaining notes are on the crystal's structure and ground state.", "A real form can lie above another if it is made at high pressure or temperature. DFT can also misrank two forms, as r²SCAN puts rutile above anatase, and hcp Co above bcc.", "The gap in r²SCAN is typically 20 to 30% too narrow, by our tests."], "caution": "Some of these results are doubtful; see the notes after them.", "structure": {"cell": {"a": 9.39, "b": 8.818, "c": 4.993, "beta": 102.45}, "sites": [["Mg", "4e", 0, 0.0958, 0.25], ["Mg", "4e", 0, 0.7286, 0.25], ["Si", "8f", 0.2017, 0.4095, 0.2853], ["O", "8f", 0.1211, 0.2656, 0.1322], ["O", "8f", 0.1218, 0.0916, 0.6408], ["O", "8f", 0.1469, 0.4419, 0.5785]], "relaxed_in": "r²SCAN", "starting_structure": "a calculated one from the Materials Project"}, "values": {"host_band_gap_eV": 6.64, "stable_charges": [1, -1], "transition_levels": [{"charges": "+1/-1", "above_valence_band_eV": 5.48, "below_conduction_band_eV": 1.15}]}, "ground_state": {"method": "r²SCAN", "program": "our DFT code", "energy_above_hull_meV_per_atom": 9, "magnetic_order": "none"}, "notes_on_the_results": {"notes": ["VASP then ran HSE06 on three of the defect's structures and on the perfect cell, with the atoms held. Those are the states that were stable in r²SCAN or might become so, and the hybrid hasn't tested any other charge. The valence-band top is the perfect cell's highest level, moved by r²SCAN's step from its k-point to the true top, and the gap of 6.6 eV is HSE06's by our DFT code.", "As the Fermi level rises through the gap, the defect's charge goes from +1 to −1. (+1/−1) lies 5.48 eV above the valence-band top and 1.15 eV below the conduction-band bottom. It takes more than one electron at once (negative U), and there the charge 0 lies 0.13 eV higher.", "Counting from the valence-band top, the study from r²SCAN's energies, in the same gap, has (+1/−1) at 5.49 eV.", "At a charge of +1, it has 1 Si at 2.04 Å and 2 Mg at 2.35 to 2.39 Å, where O had 1 Si at 1.59 Å and 2 Mg at 2.00 to 2.04 Å, and lies 0.3 Å off the site. At a charge of −1, it has 2 Mg at 2.29 to 2.35 Å, 1 Si at 2.32 Å and 2 O at 2.71 to 2.74 Å, where O had 1 Si at 1.59 Å, 2 Mg at 2.00 to 2.04 Å and 2 O at 2.61 to 2.74 Å, and one Si atom has moved 0.8 Å away from the defect's site.", "HSE06 often makes so wide a gap too narrow, by a few tenths of an eV or, in the widest, by over 2 eV, so levels may lie further from one edge or both than is given, and one just inside the true gap may be missed.", "The remaining notes are on the crystal's structure and ground state.", "The crystal lies 9 meV per atom above another structure of this formula, a measured one (COD 1548551) in space group P2_1/c."]}, "run_times": {"this_property": ["Our DFT code, r²SCAN single point (20 atoms, 48 k-points): 9 s on 4 vCPUs (AMD EPYC).", "Our DFT code, HSE06 single point with band energies (20 atoms, 36 k-points, bands at 1 k-point): 38 s on 16 vCPUs (AMD EPYC).", "Our DFT code, r²SCAN single point with band energies (20 atoms, 90 k-points, bands at 4 k-points): 12 s on 4 vCPUs (AMD EPYC).", "Our DFT code, r²SCAN DFPT Γ-point phonons, permittivity and Born charges with their ground state (20 atoms, 48 k-points, further k-points of its own for the field's response): 43 s on 16 vCPUs (AMD EPYC).", "pydefect, finite-size charge corrections, 13 runs: 2 to 3 s each on 4 vCPUs (AMD EPYC), summing to 36 s.", "Its runs, timed or not, include those on the perfect crystal, and the semilocal search for the defect's structures."]}}